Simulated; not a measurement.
{"formula": "C14H14N4S4", "space_group": "C2/c", "property": "relaxed structure and formation energy", "method": {"name": "r²SCAN+rVV10", "program": "dft", "known_error": "On molecular and organic crystals with hydrogen in our tests, none with a Hubbard U, it put 14 formation energies 0.1 eV per atom below their measured enthalpies, and made volumes 5% too small, on average. Its competing phases and elements may have used any of our builds. Put on one zero, their energies agreed within 0.13 meV per atom in nine of ten, but about one magnetic run in fifty ended in another state."}, "notes": ["The hull is built from a list of measured and predicted phases of these elements, in the same method. Most of those were relaxed by a learned potential and then loosely by DFT, which in a few left the potential's cell as it was.", "The formation energy leaves out zero-point energy, which matters with so much hydrogen.", "The cohesive energy is relative to free atoms, and not to free molecules.", "An organic compound can lie far above the hull and still keep, since its bonds change only over high barriers.", "The groups are judged by their atoms' distances, and leave out bonds to metals.", "A label such as C1 counts that element's sites, in the structure's order.", "The formation energy is relative to graphite, H₂ molecules, N₂ molecules and orthorhombic S₈.", "Our list of phases has no other structure of this formula, so none was compared.", "In a crystal of molecules, the gap in r²SCAN+rVV10 was typically 35 to 45% narrower than by G₀W₀ in our tests."], "values": {"formation_energy_eV_per_atom": 0.043, "energy_above_hull_meV_per_atom": 251, "cohesive_energy_eV_per_atom": 4.74, "band_gap_eV": 3.43, "gap_is_direct": false, "least_direct_gap_eV": 3.45, "density_g_per_cm3": 1.54, "volume_Å3_per_atom": 10.99, "magnetic_order": "none", "covalent_groups_of_non_metals_per_formula_unit": {"C14H14N4S4": 1}, "dimensions_of_bonding": 0, "is_polar": false, "nearest_neighbours_Å": {"C–H": 1.08, "C–N": 1.3, "C–C": 1.39, "C–S": 1.73}, "neighbours": {"C1 and C3": "1 H at 1.08 Å and 2 C at 1.39 Å (C–C–C 120 to 121°)", "C2": "3 C (1 at 1.39, 1 at 1.41 and 1 at 1.50 Å)", "C4": "2 H at 1.09 Å (109° apart), 1 C at 1.50 Å and 1 S at 1.83 Å (C–C–S 108°)", "C5": "1 N at 1.31 Å and 2 S at 1.73 and 1.74 Å", "C6": "1 N at 1.30 Å, 1 C at 1.48 Å (N–C–C 125°) and 1 S at 1.74 Å", "C7": "3 H at 1.09 Å and 1 C at 1.48 Å", "H1, H2, H3, H4, H5, H6 and H7": "1 C at 1.08 to 1.09 Å", "N1 and N2": "1 C at 1.30 to 1.31 Å and 1 N at 1.37 Å (C–N–N 112 to 114°)", "S1 and S2": "2 C at 1.73 to 1.83 Å (87 to 99° apart)"}, "lowest_mixture_of_other_formulas": [{"formula": "C", "share_of_atoms": 0.38}, {"formula": "(NH4)2S", "space_group": "Fm-3m", "share_of_atoms": 0.331, "formation_energy_eV_per_atom": -0.377, "structure_is_from": "OQMD"}, {"formula": "(NH4)2S5", "space_group": "P2_1/c", "share_of_atoms": 0.243, "formation_energy_eV_per_atom": -0.3, "structure_is_from": "the Materials Project"}, {"formula": "C3H6N6", "space_group": "P2_1/c", "share_of_atoms": 0.046, "formation_energy_eV_per_atom": -0.23}], "energy_above_that_mixture_meV_per_atom": 251}, "structure": {"cell": {"a": 17.673, "b": 9.006, "c": 10.982, "beta": 115.12}, "sites": [["C", "8f", 0.0409, 0.2322, 0.2992], ["C", "8f", 0.0418, 0.4994, 0.7982], ["C", "8f", 0.082, 0.3657, 0.3468], ["C", "8f", 0.0889, 0.3583, 0.8527], ["C", "8f", 0.1179, 0.1261, 0.024], ["C", "8f", 0.1834, 0.1069, 0.6123], ["C", "8f", 0.2142, 0.2499, 0.683], ["H", "8f", 0.0729, 0.1284, 0.3384], ["H", "8f", 0.0726, 0.2706, 0.7774], ["H", "8f", 0.1466, 0.3671, 0.4209], ["H", "8f", 0.1562, 0.3767, 0.8961], ["H", "8f", 0.1633, 0.3306, 0.6554], ["H", "8f", 0.2384, 0.2052, 0.3455], ["H", "8f", 0.2401, 0.234, 0.7919], ["N", "8f", 0.1719, 0.0863, 0.9772], ["N", "8f", 0.2089, 0.0468, 0.5284], ["S", "8f", 0.062, 0.2912, 0.9868], ["S", "8f", 0.1081, -0.0013, 0.1348]], "relaxed_in": "r²SCAN+rVV10", "before_relaxation": {"source": "a measured one from the Crystallography Open Database", "space_group": "C2/c", "cell": {"a": 18.1, "b": 9.239, "c": 11.216, "beta": 114.76}, "sites": [["C", "8f", 0.0392, 0.2452, 0.2977], ["C", "8f", 0.0403, 0.4938, 0.7975], ["C", "8f", 0.0788, 0.3748, 0.3447], ["C", "8f", 0.0864, 0.3559, 0.8508], ["C", "8f", 0.1176, 0.1294, 0.0199], ["C", "8f", 0.1854, 0.0917, 0.6105], ["C", "8f", 0.2187, 0.2285, 0.6845], ["H", "8f", 0.0657, 0.1581, 0.3307], ["H", "8f", 0.0723, 0.2845, 0.7813], ["H", "8f", 0.132, 0.374, 0.4088], ["H", "8f", 0.1445, 0.3739, 0.8853], ["H", "8f", 0.1755, 0.2973, 0.6651], ["H", "8f", 0.2409, 0.2324, 0.3409], ["H", "8f", 0.243, 0.2084, 0.777], ["N", "8f", 0.1676, 0.0914, 0.9701], ["N", "8f", 0.2069, 0.0378, 0.5238], ["S", "8f", 0.0602, 0.2883, 0.9811], ["S", "8f", 0.1131, 0.0108, 0.1351]]}}, "measured": ["Measured at an unlisted temperature: a = 18.100 Å, b = 9.239 Å, c = 11.216 Å and β = 114.76° (Acta Crystallographica E, 2003; COD 2202158). The relaxed volume is 7.1% smaller. In the measured cell, the relaxed fractional coordinates put every atom but H within 0.22 Å of its measured place, and every H within 0.37 Å. A measured place of H is often rough, above all where it was found with X-rays, which hardly see H and put it too near the atom that it is bonded to."], "notes_on_the_results": {"notes": ["DFT reaches this structure both by itself and after a learned potential has taken the relaxation's first steps. No distortion of lower symmetry was looked for, except any that an order of spins or orbitals brings, so the crystal may be unstable against one.", "Its volume ends 7% smaller than in the measured structure from which it began. The calculation leaves out thermal and zero-point expansion.", "The strongest bonds, judged by their lengths, form separate C₁₄H₁₄N₄S₄ groups, and the shortest contact between those is H–H at 2.49 Å. Between atoms other than H it is C–S at 3.30 Å.", "No moments survive from a start with parallel spins.", "The band gap is indirect, from the zone-boundary point k = (0.5, 0.5, 0) to a point near k = (0, 0.33, 0). At their nearest, the two edges' k-points lie 0.23 Å⁻¹ apart. The least direct gap lies at a point near k = (0, 0.42, 0). Here k is in the reciprocal axes of the conventional cell."]}, "run_times": {"relaxation_and_ground_state": ["The learned potential PET-MAD, first guess at the structure, which DFT may not use (72 atoms): 25 s on 4 vCPUs (Intel Xeon).", "r²SCAN+rVV10 single point, 2 runs (72 atoms, 12 k-points, spin-polarised): 19 to 21 s each on 16 vCPUs.", "r²SCAN+rVV10 relaxation, 4 runs (72 atoms): from 13 s (16 k-points, 2 steps) to 63 s (12 k-points, 16 steps) on 16 vCPUs (Intel Xeon), summing to 2.7 min.", "r²SCAN+rVV10 single point with band energies, 3 runs (72 atoms, 16 k-points): from 16 s (bands at 15 k-points) to 80 s (bands at 50 k-points) on 16 vCPUs (Intel Xeon), summing to 2.2 min.", "Together these used 90 vCPU-minutes."]}}